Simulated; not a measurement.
{"formula": "DyVO4", "space_group": "I4_1/amd", "property": "the elastic constants, and the bulk, shear and Young's moduli", "method": {"name": "small strains, starting from the crystal as relaxed in LAK", "program": "VASP 6.6.1", "run_in": "LAK", "as_run": ["VASP strained the relaxed crystal, in LAK."], "in_general": "The cell is strained slightly along each independent direction, its atoms are relaxed, and the elastic constants are read from the stresses, in the ground state's own method and magnetic order. The moduli are Hill's means for a dense polycrystal at 0 K. They say how a perfect crystal gives at first, and nothing of when it yields or breaks. Our DFT code, VASP or ABINIT gives the forces and stresses, and our own scripts fit the constants to them. Outside our DFT code they also relax the atoms, and they correct VASP's stress for its cutoff.", "caveats": ["Our PAW files hold the 4f electrons of Dy in the core, as those of a trivalent ion, so its 4f moments and levels are left out unless a method treats that shell by name."]}, "notes": ["VASP strained the relaxed crystal, in LAK."], "caution": "Some of these results are doubtful; see the notes after them.", "structure": {"origin_choice": 2, "cell": {"a": 7.158, "c": 6.337}, "sites": [["Dy", "4a", 0, 0.75, 0.125], ["V", "4b", 0, 0.25, 0.375], ["O", "16h", 0, 0.066, 0.2017]], "relaxed_in": "LAK", "starting_structure": "a measured one from the Crystallography Open Database"}, "values": {"bulk_modulus_in_GPa": 142, "shear_modulus_in_GPa": 53, "Young's_modulus_in_GPa": 141}, "notes_on_the_results": {"notes": ["Elastic constants in GPa (atoms relaxed under strains of about 1%, x along a and y in the plane of a and b): C₁₁ = 251, C₁₂ = 55.0, C₁₃ = 92.3, C₃₃ = 313, C₄₄ = 47.8, C₆₆ = 19.6.", "A polycrystal, by Hill's mean: bulk modulus 142 GPa, shear modulus 52.7 GPa, Young's modulus 141 GPa, Poisson's ratio 0.33. The crystal is so anisotropic that the mean is only a rough guide, since Reuss's and Voigt's bounds put the shear modulus between 43.9 and 61.4 GPa."]}, "run_times": {"this_calculation": ["The learned potential PET-OMat, finite-difference Hessian to precondition DFT's relaxation, 4 runs (12 atoms): 8 to 10 s each on 4 vCPUs (Intel Xeon), summing to 38 s.", "VASP, LAK relaxation in a fixed cell for the elastic constants, 4 runs (12 atoms, 5×5×5 k-mesh): from 4.1 min (5 steps) to 11 min (9 steps) on 16 vCPUs, summing to 26 min.", "Together these used 7.0 vCPU-hours."]}}